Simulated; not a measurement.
{"formula": "Y3Mg3Pd2Ag", "space_group": "P-62m", "property": "plasma frequency and Fermi velocity", "method": {"name": "r²SCAN", "program": "The DFT code and BoltzTraP2 26.3.1", "known_error": "In our tests on 28 metals, its plasma frequencies missed the measured ones by 13% in the median and were mostly too high, most of all in the magnets Fe and FeSn, at 1.7 and 2.6 times the measured."}, "notes": ["BoltzTraP2 interpolated the bands from 1403 irreducible k-points. The sums over the Fermi surface are at 300 K, without spin–orbit coupling. The plasma frequency is Drude's, unscreened. All electrons are taken to have one mean free path λ, which isn't calculated. Correlations that make electrons heavier are left out."], "values": {"plasma_frequency_eV": 3.66, "rms_fermi_velocity_1e5_m_per_s": 3.81, "resistivity_times_mean_free_path_1e-16_ohm_m2": 15.6, "lowest_plasma_frequency_eV": 2.86, "highest_plasma_frequency_eV": 4.87, "resistivity_times_mean_free_path_along_best_axis_1e-16_ohm_m2": 8.79, "resistivity_times_mean_free_path_along_worst_axis_1e-16_ohm_m2": 25.6}, "structure": {"cell": {"a": 7.564, "c": 4.027}, "sites": [["Y", "3f", 0.4182, 0, 0], ["Mg", "3g", 0.7503, 0, 0.5], ["Pd", "2d", "1/3", "2/3", 0.5], ["Ag", "1a", 0, 0, 0]], "relaxed_in": "r²SCAN", "starting_structure": "a calculated one from the Open Quantum Materials Database"}, "ground_state": {"method": "r²SCAN", "program": "dft", "energy_above_hull_meV_per_atom": 4, "magnetic_order": "none"}, "notes_on_the_results": {"notes": ["The plasma frequency is 2.86 eV in the ab plane and 4.87 along c, with a root mean square of 3.66. On their own k-mesh, these sums have 0.78 states per eV and atom at the Fermi level.", "The resistivity times λ is 25.6 × 10⁻¹⁶ Ω m² in the ab plane and 8.79 along c, with a harmonic mean of 15.6."]}, "run_times": {"this_property": ["r²SCAN single point with band energies (9 atoms, 270 k-points, bands at 49 k-points): 33 s on 4 vCPUs (AMD EPYC).", "r²SCAN single point with band energies, 8 runs (9 atoms, 270 k-points): from 16 s (bands at 108 k-points) to 54 s (bands at 1,403 k-points) on 16 vCPUs, summing to 3.4 min.", "BoltzTraP2, band interpolation and Boltzmann transport, 5 runs (9 atoms, 7 bands): from 6 s (49 irreducible k-points) to 17 s (1,403 irreducible k-points) on 4 vCPUs (AMD EPYC), summing to 46 s.", "Together these used 60 vCPU-minutes."]}}